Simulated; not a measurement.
{"formula": "C10H28Cl4P4Si", "space_group": "P-1", "property": "Bader charges", "method": {"name": "r²SCAN+rVV10, with Bader's analysis of the density", "program": "our DFT code", "known_error": "In our tests on over 100 crystals, our DFT code's and VASP's mean charges of an element differed by 0.01 e in the median, and by about 0.3 e at most, in perchlorates, where our DFT code's match a calculation with all the electrons."}, "notes": ["Sites are numbered by element in the order of the structure's list, and are given only where an element's atoms differ by 0.05 e or more.", "A Bader charge is not an oxidation state: in a salt it's usually smaller, and in an alloy it also counts how the atoms share the space.", "Our own script averages the atoms' charges, and gives any maximum of the density on a bond between two like atoms of a non-metal or metalloid to those atoms.", "The remaining notes are on the crystal's structure and ground state.", "In a crystal of molecules, the gap in r²SCAN+rVV10 was typically 35 to 45% narrower than by G₀W₀ in our tests."], "structure": {"cell": {"a": 6.585, "b": 8.539, "c": 8.982, "alpha": 90.1, "beta": 89.89, "gamma": 87.19}, "sites": [["Si", "1a", 0, 0, 0], ["C", "2i", 0.0193, 0.3613, 0.8247], ["C", "2i", 0.1864, 0.6594, 0.5517], ["C", "2i", 0.2753, 0.8427, 0.3008], ["C", "2i", 0.3536, 0.6851, 0.0209], ["C", "2i", 0.4287, 0.2202, 0.4785], ["P", "2i", 0.1568, 0.7875, 0.1282], ["P", "2i", 0.3873, 0.6747, 0.4109], ["H", "2i", 0.0463, 0.6229, 0.5005], ["H", "2i", 0.0989, 0.3953, 0.9248], ["H", "2i", 0.066, 0.537, 0.2215], ["H", "2i", 0.1307, 0.315, 0.7442], ["H", "2i", 0.1554, 0.7704, 0.6101], ["H", "2i", 0.1658, 0.9152, 0.366], ["H", "2i", 0.2368, 0.5705, 0.6325], ["H", "2i", 0.293, 0.6547, 0.9122], ["H", "2i", 0.3112, 0.175, 0.5504], ["H", "2i", 0.3571, 0.3022, 0.3991], ["H", "2i", 0.3977, 0.9175, 0.2682], ["H", "2i", 0.4032, 0.5794, 0.0816], ["H", "2i", 0.4813, 0.7599, 0.0047], ["H", "2i", 0.4975, 0.8768, 0.5837], ["Cl", "2i", 0.1489, 0.1753, 0.1426], ["Cl", "2i", 0.2549, 0.0058, 0.8356]], "relaxed_in": "r²SCAN+rVV10", "starting_structure": "a measured one from the Crystallography Open Database"}, "values": {"mean_charges_e": {"Si": 2.68, "C": -0.78, "P": 1.61, "H": 0.06, "Cl": -0.76}, "charges_of_unlike_sites_e": {"C1": -0.7, "C2": -0.63, "C3": -1.2, "C4": -0.72, "C5": -0.63, "P1": 1.64, "P2": 1.57, "H1": 0.02, "H2": 0.08, "H3": 0.06, "H4": 0.07, "H5": 0.06, "H6": 0.07, "H7": 0.04, "H8": 0.07, "H9": 0.03, "H10": 0.05, "H11": 0.1, "H12": 0.06, "H13": 0.11, "H14": 0.04}, "mean_basin_volumes_Å3": {"Si": 5.0, "C": 12.3, "P": 14.5, "H": 6.7, "Cl": 30.6}}, "ground_state": {"method": "r²SCAN+rVV10", "program": "our DFT code", "energy_above_hull_meV_per_atom": 34, "magnetic_order": "none"}, "run_times": {"this_property": ["Our DFT code, r²SCAN+rVV10 single point with Bader charges (47 atoms, 90 k-points): 30 s on 16 vCPUs (AMD EPYC)."]}}